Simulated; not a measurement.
{"formula": "Cr4ZnGaN2", "space_group": "P-6m2", "property": "magnetic ground state among collinear orders", "method": {"name": "r²SCAN", "program": "dft", "known_error": "On metals of V to Ni other than oxides and halides in our tests, it told rightly whether a magnet has a net moment or is an antiferromagnet in 82 of 96, made strong magnets' net moments 14% too large on average, and gave moments to 13 of 22 that have no magnetic order. Its competing phases and elements may have used any of our builds. Put on one zero, their energies agreed within 0.13 meV per atom in nine of ten, but about one magnetic run in fifty ended in another state."}, "notes": ["The moments are spins alone, and a site's is that within a sphere whose radius is about 0.4 of its atom's shortest bond.", "A label such as Cr1 counts that element's sites, in the structure's order.", "Plain r²SCAN's moments in the antiferromagnetic metals that we tested were about right where the measured ones are large, but 1 to 2 μB too high where those are about 2 μB or less. Plain r²SCAN also gives moments, small or large, to many metals that have no magnetic order."], "caution": "Some of these results are doubtful; see the notes after them.", "values": {"magnetic_order": "antiferromagnetic", "kind_of_order_is_decided_in_this_method": true, "net_moment_μB_per_formula_unit": 0.0, "site_moments_μB": {"Cr1": [2.08, -2.08], "Cr2": [2.39, -2.39], "Ga": [0.04, -0.04]}, "list_of_orders": [{"order": "spins opposed in 2/3 of the Cr1–Cr2 pairs at 2.81 Å, none at 4.03 Å, none of the Cr1–Cr1 pairs at 4.13 Å and none of the Cr2–Cr2 pairs at 4.26 Å", "energy_meV_per_magnetic_atom": -151}, {"order": "the ground state's order (spins opposed in 1/3 of the Cr1–Cr2 pairs at 2.81 Å, all at 4.03 Å, none of the Cr1–Cr1 pairs at 4.13 Å and none of the Cr2–Cr2 pairs at 4.26 Å)", "energy_meV_per_magnetic_atom": -148}, {"order": "spins opposed in 1/3 of the Cr1–Cr2 pairs at 2.81 Å, all at 4.03 Å, none of the Cr1–Cr1 pairs at 4.13 Å and all of the Cr2–Cr2 pairs at 4.26 Å", "energy_meV_per_magnetic_atom": -116}, {"order": "parallel spins", "energy_meV_per_magnetic_atom": 0}]}, "structure": {"cell": {"a": 2.857, "c": 13.176}, "sites": [["Cr", "2g", 0, 0, 0.3418], ["Cr", "2h", "1/3", "2/3", 0.1638], ["Zn", "1a", 0, 0, 0], ["Ga", "1d", "1/3", "2/3", 0.5], ["N", "2i", "2/3", "1/3", 0.2548]], "relaxed_in": "r²SCAN", "starting_structure": "a calculated one from the Open Quantum Materials Database"}, "ground_state": {"method": "r²SCAN", "program": "dft", "energy_above_hull_meV_per_atom": 65}, "notes_on_the_results": {"notes": ["By their coarse meshes of k-points, the list's energies can be several meV off.", "Spins are opposed in 2/3 of the Cr1–Cr1 pairs at 2.86 Å and in 2/3 of the Cr2–Cr2 pairs at 2.86 Å. The pairs that N bridges at over 140° are Cr–N–Cr at 4.05 Å (179°), all opposed.", "This is the lowest state found from 24 collinear starts. The list's distances and energies, per Cr, are from rougher runs with fewer k-points, on the structure relaxed from parallel spins. With the two compared states relaxed and with the full k-points, this state lies 199 meV per Cr below parallel spins. The order that is lowest in the list ends 30 meV per Cr above this one. The list leaves out further states, from −115 up.", "In its magnetic order, a distortion strains the crystal by up to 2.1% and shifts atoms by up to 0.09 Å, which is averaged out in the structure that is given. Before that averaging, Cr2 has 3 N (2 at 2.02 and 1 at 2.09 Å)."]}}